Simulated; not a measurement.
{"formula": "Mg14CoMnO16", "space_group": "P4/mmm", "property": "magnetic ground state among collinear orders", "method": {"name": "r²SCAN+U (U = 2.3 eV on Co and 1.7 eV on Mn)", "program": "dft", "known_error": "On oxides and halides with a U in our tests, it told rightly whether a magnet has a net moment or is an antiferromagnet in 158 of 184, missed measured ordered moments by 0.3 μB on average, and gave an order to 10 of 11 that really have none. Its competing phases and elements may have used any of our builds. Put on one zero, their energies agreed within 0.13 meV per atom in nine of ten, but about one magnetic run in fifty ended in another state."}, "notes": ["The moments are spins alone, and a site's is that within a sphere whose radius is about 0.4 of its atom's shortest bond.", "A label such as O5 counts that element's sites, in the structure's order.", "In our tests on oxides, the gap in r²SCAN with a U missed measured ones by 0.5 eV on average, and was about as often too wide as too narrow."], "caution": "Some of these results are doubtful; see the notes after them.", "structure": {"cell": {"a": 8.454, "c": 4.227}, "sites": [["Mg", "2e", 0, 0.5, 0.5], ["Mg", "4k", 0.2488, 0.2488, 0.5], ["Mg", "4l", 0.2497, 0, 0], ["Mg", "4n", 0.2477, 0.5, 0], ["Co", "1b", 0, 0, 0.5], ["Mn", "1d", 0.5, 0.5, 0.5], ["O", "1a", 0, 0, 0], ["O", "1c", 0.5, 0.5, 0], ["O", "2f", 0, 0.5, 0], ["O", "4j", 0.2499, 0.2499, 0], ["O", "4m", 0.2519, 0, 0.5], ["O", "4o", 0.2428, 0.5, 0.5]], "relaxed_in": "r²SCAN+U (U = 2.3 eV on Co and 1.7 eV on Mn)", "starting_structure": "a calculated one from the Materials Project"}, "values": {"magnetic_order": "antiferromagnetic", "kind_of_order_is_decided_in_this_method": true, "net_moment_μB_per_formula_unit": 0.0, "site_moments_μB": {"Co": [2.59, -2.59], "Mn": [4.14, -4.14], "O5": [0.04, -0.04], "O6": [0.04, -0.04]}, "list_of_orders": [{"order": "the ground state's order (spins opposed in all of the Co–Co pairs at 4.23 Å, all of the Mn–Mn pairs at 4.23 Å and all of the Co–Mn pairs at 5.98 Å)", "energy_meV_per_magnetic_atom": -31}, {"order": "spins opposed in all of the Co–Co pairs at 4.23 Å, all of the Mn–Mn pairs at 4.23 Å and half of the Co–Mn pairs at 5.98 Å", "energy_meV_per_magnetic_atom": -31}, {"order": "spins opposed in all of the Co–Co pairs at 4.23 Å, all of the Mn–Mn pairs at 4.23 Å and none of the Co–Mn pairs at 5.98 Å", "energy_meV_per_magnetic_atom": -30}, {"order": "Co opposed to Mn (spins opposed in none of the Co–Co pairs at 4.23 Å, none of the Mn–Mn pairs at 4.23 Å and all of the Co–Mn pairs at 5.98 Å)", "energy_meV_per_magnetic_atom": -1.6}, {"order": "parallel spins", "energy_meV_per_magnetic_atom": 0}]}, "ground_state": {"method": "r²SCAN+U", "program": "dft", "energy_above_hull_meV_per_atom": 9}, "notes_on_the_results": {"notes": ["By their coarse meshes of k-points, the list's energies can be several meV off.", "The lowest calculated mixture of competing phases rests on the fitted energy of Co, with which that metal's compounds are usually off by 0.1 eV for each of its atoms, and seldom by over 0.3. Alloys and other metal-rich compounds of Co are left out in r²SCAN+U, and one of them might lower the mixture.", "Spins are opposed in all of the Co–Co pairs at 4.23 Å and in all of the Mn–Mn pairs at 4.23 Å. The pairs that O bridges at over 140° are Co–O–Co at 4.23 Å (180°), all opposed; and Mn–O–Mn at 4.23 Å (180°), all opposed.", "This is the lowest state found from eight collinear starts. The list's distances and energies, per Co or Mn atom, are from rougher runs with fewer k-points, on the structure relaxed from parallel spins. With the two compared states relaxed and with the full k-points, this state lies 31 meV per Co or Mn atom below parallel spins. The list leaves out further states, from −17.4 up.", "The electrons with a U may settle in several states, and this is the lowest that a search found in this cell. The orbitals with a U have less symmetry than the starting structure, and the atoms were free to follow. A run that starts from free atoms' orbitals, with high parallel spins, ends instead in a metal. That lies 25 meV per atom above the lowest state that a search of the orbitals finds, with both on a starting guess that a learned potential had relaxed and DFT hadn't."]}}